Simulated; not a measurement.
{"formula": "RbCoTiS3", "space_group": "P2_1/m", "property": "Bader charges", "method": {"name": "r²SCAN, with Bader's analysis of the density", "program": "our DFT code", "known_error": "In our tests on over 100 crystals, our DFT code's and VASP's mean charges of an element differed by 0.01 e in the median, and by about 0.3 e at most, in perchlorates, where our DFT code's match a calculation with all the electrons."}, "notes": ["Sites are numbered by element in the order of the structure's list, and are given only where an element's atoms differ by 0.05 e or more.", "A Bader charge is not an oxidation state: in a salt it's usually smaller, and in an alloy it also counts how the atoms share the space.", "Our own script averages the atoms' charges, and gives any maximum of the density on a bond between two like atoms of a non-metal or metalloid to those atoms.", "The remaining notes are on the crystal's structure and ground state.", "r²SCAN's large moments can open a gap in a chalcogenide or pnictide of Fe, Co or Ni that is really a metal, as FeSe is, though a real gap may also be over twice as wide.", "r²SCAN can choose the wrong magnetic order, or give one to a crystal that really has none.", "r²SCAN puts the magnetic metals Cr, Fe and Co too low in energy beside many of their compounds, so this crystal's energy above the hull may be too high."], "structure": {"cell": {"a": 8.586, "b": 3.585, "c": 9.344, "beta": 115.17}, "sites": [["Rb", "2e", 0.2372, 0.25, 0.2536], ["Co", "2e", 0.0787, 0.25, 0.611], ["Ti", "2e", 0.6872, 0.25, 0.1586], ["S", "2e", 0.1278, 0.25, 0.8652], ["S", "2e", 0.5216, 0.25, 0.8628], ["S", "2e", 0.7857, 0.25, 0.4427]], "relaxed_in": "r²SCAN", "starting_structure": "a calculated one from the Alexandria database"}, "values": {"mean_charges_e": {"Rb": 0.83, "Co": 0.61, "Ti": 1.81, "S": -1.08}, "charges_of_unlike_sites_e": {"S1": -1.11, "S2": -1.12, "S3": -1.03}, "mean_basin_volumes_Å3": {"Rb": 26.5, "Co": 11.9, "Ti": 9.1, "S": 26.8}}, "ground_state": {"method": "r²SCAN", "program": "our DFT code", "energy_above_hull_meV_per_atom": 1, "magnetic_order": "antiferromagnetic"}, "notes_on_the_results": {"notes": ["The remaining notes are on the crystal's structure and ground state.", "Against the structure on which the magnetic orders were first compared, the lowest one's relaxation shifts atoms by up to 0.09 Å."]}, "run_times": {"this_property": ["Our DFT code, r²SCAN single point with Bader charges (12 atoms, 180 k-points, spin-polarised): 25 s on 16 vCPUs (AMD EPYC)."]}}